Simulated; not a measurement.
{"series": "Dopants on 2.78% of the N sites of InN (8.9×10²⁰ cm⁻³)", "what_changes": "the dopant", "about": "These values are gathered from the members' own records, and the series may have further members that aren't given here. A pair of members is compared in the methods that have both. The methods disagree on it if two put it in opposite orders, each by more than any stated margin, and it's otherwise too close to tell if one is within that margin. Signs are counted likewise. A percentage is null where the mean size is within the margin. Agreement between methods doesn't show that they're right.", "quantities": [{"quantity": "free electrons for each dopant, with holes negative", "methods_and_checks": ["Plane-wave PAW calculations in VASP 6.6.1 (our patched build) of ordered supercells with the undoped lattice, on r²SCAN's structures (with rVV10 in a layered host), with no spin–orbit coupling. Our own script unfolds their bands onto the host's."], "members": [{"member": "O", "note": "In r²SCAN a band edge isn't well defined.", "HSE06": 1.0, "r²SCAN": 1.0, "TASK": 1.0, "LAK": 1.0}, {"member": "S", "note": "In r²SCAN a band edge isn't well defined.", "HSE06": 1.0, "r²SCAN": 1.0, "TASK": 1.0, "LAK": 1.0}, {"member": "Se", "note": "In r²SCAN a band edge isn't well defined.", "HSE06": 1.0, "r²SCAN": 1.0, "TASK": 1.0, "LAK": 1.0}, {"member": "Te", "note": "In r²SCAN a band edge isn't well defined.", "HSE06": 1.0, "r²SCAN": 1.0, "TASK": 1.0, "LAK": 1.0}], "agreement": {"margin": 0.15, "all methods": {"on_each_member's_sign": {"agree": 4, "disagree": 0}, "on_each_pair's_order": {"agree": 0, "disagree": 0, "too_close_to_tell": 6}}, "r²SCAN against HSE06": {"on_each_member's_sign": {"agree": 4, "disagree": 0}, "on_each_pair's_order": {"agree": 0, "disagree": 0, "too_close_to_tell": 6}, "mean_difference": 0.0, "mean_absolute_difference_as_percent_of_the_mean_size": 0.0, "mean_absolute_difference_in_changes_between_members_as_percent_of_their_mean_size": null}, "TASK against HSE06": {"on_each_member's_sign": {"agree": 4, "disagree": 0}, "on_each_pair's_order": {"agree": 0, "disagree": 0, "too_close_to_tell": 6}, "mean_difference": 0.0, "mean_absolute_difference_as_percent_of_the_mean_size": 0.0, "mean_absolute_difference_in_changes_between_members_as_percent_of_their_mean_size": null}, "LAK against HSE06": {"on_each_member's_sign": {"agree": 4, "disagree": 0}, "on_each_pair's_order": {"agree": 0, "disagree": 0, "too_close_to_tell": 6}, "mean_difference": 0.0, "mean_absolute_difference_as_percent_of_the_mean_size": 0.0, "mean_absolute_difference_in_changes_between_members_as_percent_of_their_mean_size": null}}}, {"quantity": "the change in the gap between the host's band edges, at the undoped lattice, in eV", "methods_and_checks": ["Plane-wave PAW calculations in VASP 6.6.1 (our patched build) of ordered supercells with the undoped lattice, on r²SCAN's structures (with rVV10 in a layered host), with no spin–orbit coupling. Our own script unfolds their bands onto the host's. None of these functionals has the carriers' dynamical screening, which narrows a real doped crystal's gap, and only the hybrid has part of their exchange. The gap's narrowing by carriers missed our check: for Si in β-Ga₂O₃ and Zn in GaAs, HSE06 gave only about 12% of that inferred from measurements, and the meta-GGAs about 5%. For 11 isovalent dopants in tetrahedral hosts and In₂O₃, HSE06's change of gap, with the lattice free, always had the measured sign, and a median error of 0.02 eV, or 18% (15 to 34% in the meta-GGAs). It missed our check on the differences between one host's dopants. The array's shape matters. For 147 dopants in two shapes of cell, scaled to one concentration, r²SCAN's change of gap differed by a median of 0.012 eV (28% of it), and for one in ten by over 0.04 eV, or more than its own size. The edges are the host's own, at Γ and at Γ, and each is the mean of any states that the dopant splits, at one k-point of the cell. Its own states, a split-off one or another valley may lie further into the gap."], "members": [{"member": "O", "note": "In r²SCAN a band edge isn't well defined.", "HSE06": -0.129, "TASK": -0.083, "LAK": -0.071}, {"member": "S", "note": "In r²SCAN a band edge isn't well defined.", "HSE06": -0.03, "TASK": 0.014, "LAK": 0.036}, {"member": "Se", "note": "In r²SCAN a band edge isn't well defined.", "HSE06": -0.044, "TASK": -0.002, "LAK": 0.026}, {"member": "Te", "note": "In r²SCAN a band edge isn't well defined.", "HSE06": -0.097, "TASK": -0.047, "LAK": -0.016}], "agreement": {"margin": 0.01, "all methods": {"on_each_member's_sign": {"agree": 2, "disagree": 2}, "on_each_pair's_order": {"agree": 5, "disagree": 0, "too_close_to_tell": 1}}, "TASK against HSE06": {"on_each_member's_sign": {"agree": 2, "disagree": 1, "too_close_to_tell": 1}, "on_each_pair's_order": {"agree": 6, "disagree": 0}, "mean_difference": 0.0455, "mean_absolute_difference_as_percent_of_the_mean_size": 60.7, "mean_absolute_difference_in_changes_between_members_as_percent_of_their_mean_size": 7.4}, "LAK against HSE06": {"on_each_member's_sign": {"agree": 2, "disagree": 2}, "on_each_pair's_order": {"agree": 5, "disagree": 0, "too_close_to_tell": 1}, "mean_difference": 0.0688, "mean_absolute_difference_as_percent_of_the_mean_size": 91.7, "mean_absolute_difference_in_changes_between_members_as_percent_of_their_mean_size": 20.9}}}, {"quantity": "the Fermi level's depth into the conduction band, in eV", "methods_and_checks": ["Plane-wave PAW calculations in VASP 6.6.1 (our patched build) of ordered supercells with the undoped lattice, on r²SCAN's structures (with rVV10 in a layered host), with no spin–orbit coupling. Our own script unfolds their bands onto the host's. The rise of the absorption edge, or of the Fermi level over the valence edge, missed our check: for 10 donors in oxides and GaN, HSE06's was always above the measured one, by a median of 0.24 eV, or 82%, and the meta-GGAs' by 0.23 to 0.29 eV. It had the right order in 39 of the 41 pairs of one lab's samples that differ by over 0.05 eV. Between two shapes of cell, for 120 donors and acceptors in r²SCAN, the dopant's effect on the Fermi level differed by a median of 0.006 eV (2% of its depth), and for one in ten by over 0.04 eV (9%). Its effect on the mass differed by under 4% of the mass for nine in ten."], "members": [{"member": "O", "note": "In r²SCAN a band edge isn't well defined.", "HSE06": 1.582, "TASK": 1.529, "LAK": 1.51}, {"member": "S", "note": "In r²SCAN a band edge isn't well defined.", "HSE06": 1.572, "TASK": 1.519, "LAK": 1.499}, {"member": "Se", "note": "In r²SCAN a band edge isn't well defined.", "HSE06": 1.577, "TASK": 1.525, "LAK": 1.503}, {"member": "Te", "note": "In r²SCAN a band edge isn't well defined.", "HSE06": 1.573, "TASK": 1.522, "LAK": 1.5}], "agreement": {"margin": 0.03, "all methods": {"on_each_member's_sign": {"agree": 4, "disagree": 0}, "on_each_pair's_order": {"agree": 0, "disagree": 0, "too_close_to_tell": 6}}, "TASK against HSE06": {"on_each_member's_sign": {"agree": 4, "disagree": 0}, "on_each_pair's_order": {"agree": 0, "disagree": 0, "too_close_to_tell": 6}, "mean_difference": -0.0523, "mean_absolute_difference_as_percent_of_the_mean_size": 3.3, "mean_absolute_difference_in_changes_between_members_as_percent_of_their_mean_size": null}, "LAK against HSE06": {"on_each_member's_sign": {"agree": 4, "disagree": 0}, "on_each_pair's_order": {"agree": 0, "disagree": 0, "too_close_to_tell": 6}, "mean_difference": -0.073, "mean_absolute_difference_as_percent_of_the_mean_size": 4.6, "mean_absolute_difference_in_changes_between_members_as_percent_of_their_mean_size": null}}}, {"quantity": "the electrons' optical mass, in free electron masses", "methods_and_checks": ["Plane-wave PAW calculations in VASP 6.6.1 (our patched build) of ordered supercells with the undoped lattice, on r²SCAN's structures (with rVV10 in a layered host), with no spin–orbit coupling. Our own script unfolds their bands onto the host's. The masses missed our check against measured plasma energies: for 10 pairs of host and dopant, HSE06's median error was 32%, and the meta-GGAs' 19 to 34%. In HSE06, Mo in In₂O₃ got no mass, and counts as a miss. P in Ge was within 1%, Sn in In₂O₃ about 10% too light, C in GaAs 45% too heavy, and Nb in SrTiO₃ 65% too light. Two labs' masses for Al in ZnO themselves differ by a factor of 1.8. Between two shapes of cell, for 120 donors and acceptors in r²SCAN, the dopant's effect on the Fermi level differed by a median of 0.006 eV (2% of its depth), and for one in ten by over 0.04 eV (9%). Its effect on the mass differed by under 4% of the mass for nine in ten."], "members": [{"member": "O", "note": "In r²SCAN a band edge isn't well defined.", "HSE06": 0.382, "r²SCAN": 0.43, "TASK": 0.393, "LAK": 0.417}, {"member": "S", "note": "In r²SCAN a band edge isn't well defined.", "HSE06": 0.38, "r²SCAN": 0.425, "TASK": 0.39, "LAK": 0.413}, {"member": "Se", "note": "In r²SCAN a band edge isn't well defined.", "HSE06": 0.38, "r²SCAN": 0.426, "TASK": 0.39, "LAK": 0.413}, {"member": "Te", "note": "In r²SCAN a band edge isn't well defined.", "HSE06": 0.381, "r²SCAN": 0.427, "TASK": 0.392, "LAK": 0.414}], "agreement": {"margin": 0.03, "all methods": {"on_each_member's_sign": {"agree": 4, "disagree": 0}, "on_each_pair's_order": {"agree": 0, "disagree": 0, "too_close_to_tell": 6}}, "r²SCAN against HSE06": {"on_each_member's_sign": {"agree": 4, "disagree": 0}, "on_each_pair's_order": {"agree": 0, "disagree": 0, "too_close_to_tell": 6}, "mean_difference": 0.0462, "mean_absolute_difference_as_percent_of_the_mean_size": 12.1, "mean_absolute_difference_in_changes_between_members_as_percent_of_their_mean_size": null}, "TASK against HSE06": {"on_each_member's_sign": {"agree": 4, "disagree": 0}, "on_each_pair's_order": {"agree": 0, "disagree": 0, "too_close_to_tell": 6}, "mean_difference": 0.0105, "mean_absolute_difference_as_percent_of_the_mean_size": 2.8, "mean_absolute_difference_in_changes_between_members_as_percent_of_their_mean_size": null}, "LAK against HSE06": {"on_each_member's_sign": {"agree": 4, "disagree": 0}, "on_each_pair's_order": {"agree": 0, "disagree": 0, "too_close_to_tell": 6}, "mean_difference": 0.0335, "mean_absolute_difference_as_percent_of_the_mean_size": 8.8, "mean_absolute_difference_in_changes_between_members_as_percent_of_their_mean_size": null}}}, {"quantity": "the electrons' optical mass over that of the undoped host's rigid bands with as many, less one, in %", "methods_and_checks": ["Plane-wave PAW calculations in VASP 6.6.1 (our patched build) of ordered supercells with the undoped lattice, on r²SCAN's structures (with rVV10 in a layered host), with no spin–orbit coupling. Our own script unfolds their bands onto the host's. Between two shapes of cell, for 120 donors and acceptors in r²SCAN, the dopant's effect on the Fermi level differed by a median of 0.006 eV (2% of its depth), and for one in ten by over 0.04 eV (9%). Its effect on the mass differed by under 4% of the mass for nine in ten."], "members": [{"member": "O", "note": "In r²SCAN a band edge isn't well defined.", "HSE06": 0.0, "r²SCAN": 1.0, "TASK": 1.0, "LAK": 1.0}, {"member": "S", "note": "In r²SCAN a band edge isn't well defined.", "HSE06": -1.0, "r²SCAN": 0.0, "TASK": 0.0, "LAK": 0.0}, {"member": "Se", "note": "In r²SCAN a band edge isn't well defined.", "HSE06": -1.0, "r²SCAN": 0.0, "TASK": 0.0, "LAK": 0.0}, {"member": "Te", "note": "In r²SCAN a band edge isn't well defined.", "HSE06": -1.0, "r²SCAN": 0.0, "TASK": 0.0, "LAK": 0.0}], "agreement": {"margin": 8.0, "all methods": {"on_each_member's_sign": {"agree": 0, "disagree": 0, "too_close_to_tell": 4}, "on_each_pair's_order": {"agree": 0, "disagree": 0, "too_close_to_tell": 6}}, "r²SCAN against HSE06": {"on_each_member's_sign": {"agree": 0, "disagree": 0, "too_close_to_tell": 4}, "on_each_pair's_order": {"agree": 0, "disagree": 0, "too_close_to_tell": 6}, "mean_difference": 1.0, "mean_absolute_difference_as_percent_of_the_mean_size": null, "mean_absolute_difference_in_changes_between_members_as_percent_of_their_mean_size": null}, "TASK against HSE06": {"on_each_member's_sign": {"agree": 0, "disagree": 0, "too_close_to_tell": 4}, "on_each_pair's_order": {"agree": 0, "disagree": 0, "too_close_to_tell": 6}, "mean_difference": 1.0, "mean_absolute_difference_as_percent_of_the_mean_size": null, "mean_absolute_difference_in_changes_between_members_as_percent_of_their_mean_size": null}, "LAK against HSE06": {"on_each_member's_sign": {"agree": 0, "disagree": 0, "too_close_to_tell": 4}, "on_each_pair's_order": {"agree": 0, "disagree": 0, "too_close_to_tell": 6}, "mean_difference": 1.0, "mean_absolute_difference_as_percent_of_the_mean_size": null, "mean_absolute_difference_in_changes_between_members_as_percent_of_their_mean_size": null}}}, {"quantity": "the rise of the vertical absorption edge with electrons, at the undoped lattice, in eV", "methods_and_checks": ["Plane-wave PAW calculations in VASP 6.6.1 (our patched build) of ordered supercells with the undoped lattice, on r²SCAN's structures (with rVV10 in a layered host), with no spin–orbit coupling. Our own script unfolds their bands onto the host's. None of these functionals has the carriers' dynamical screening, which narrows a real doped crystal's gap, and only the hybrid has part of their exchange. The rise of the absorption edge, or of the Fermi level over the valence edge, missed our check: for 10 donors in oxides and GaN, HSE06's was always above the measured one, by a median of 0.24 eV, or 82%, and the meta-GGAs' by 0.23 to 0.29 eV. It had the right order in 39 of the 41 pairs of one lab's samples that differ by over 0.05 eV."], "members": [{"member": "O", "note": "In r²SCAN a band edge isn't well defined.", "HSE06": 1.62, "r²SCAN": 1.669, "TASK": 1.606, "LAK": 1.591}, {"member": "S", "note": "In r²SCAN a band edge isn't well defined.", "HSE06": 1.709, "r²SCAN": 1.752, "TASK": 1.693, "LAK": 1.687}, {"member": "Se", "note": "In r²SCAN a band edge isn't well defined.", "HSE06": 1.701, "r²SCAN": 1.746, "TASK": 1.683, "LAK": 1.682}, {"member": "Te", "note": "In r²SCAN a band edge isn't well defined.", "HSE06": 1.643, "r²SCAN": 1.703, "TASK": 1.635, "LAK": 1.636}], "agreement": {"margin": 0.03, "all methods": {"on_each_member's_sign": {"agree": 4, "disagree": 0}, "on_each_pair's_order": {"agree": 4, "disagree": 0, "too_close_to_tell": 2}}, "r²SCAN against HSE06": {"on_each_member's_sign": {"agree": 4, "disagree": 0}, "on_each_pair's_order": {"agree": 4, "disagree": 0, "too_close_to_tell": 2}, "mean_difference": 0.0492, "mean_absolute_difference_as_percent_of_the_mean_size": 3.0, "mean_absolute_difference_in_changes_between_members_as_percent_of_their_mean_size": 16.9}, "TASK against HSE06": {"on_each_member's_sign": {"agree": 4, "disagree": 0}, "on_each_pair's_order": {"agree": 4, "disagree": 0, "too_close_to_tell": 2}, "mean_difference": -0.014, "mean_absolute_difference_as_percent_of_the_mean_size": 0.8, "mean_absolute_difference_in_changes_between_members_as_percent_of_their_mean_size": 9.8}, "LAK against HSE06": {"on_each_member's_sign": {"agree": 4, "disagree": 0}, "on_each_pair's_order": {"agree": 4, "disagree": 0, "too_close_to_tell": 2}, "mean_difference": -0.0193, "mean_absolute_difference_as_percent_of_the_mean_size": 1.2, "mean_absolute_difference_in_changes_between_members_as_percent_of_their_mean_size": 21.2}}}, {"quantity": "the lattice's mean linear strain over the dopants' density, in Å³", "methods_and_checks": ["r²SCAN in VASP 6.6.1 (our patched build): the stress of an ordered supercell, relaxed at the undoped lattice, over the host's stiffness. Against measured lattices, for 17 dopants in Si, Ge, diamond, GaAs, GaSb and two oxides, the median error in the strain over the dopants' density was 0.25 Å³, or 9%, with every sign right, which passed our check. In those oxides, Nb's in SrTiO₃ was 1% too large, and Sn's in In₂O₃ 37% too small. It has no layered host."], "members": [{"member": "O", "note": "In r²SCAN a band edge isn't well defined.", "r²SCAN": 1.11}, {"member": "S", "note": "In r²SCAN a band edge isn't well defined.", "r²SCAN": 6.05}, {"member": "Se", "note": "In r²SCAN a band edge isn't well defined.", "r²SCAN": 7.38}, {"member": "Te", "note": "In r²SCAN a band edge isn't well defined.", "r²SCAN": 9.68}]}, {"quantity": "the scattering potential for electrons, in eV Å³", "methods_and_checks": ["Plane-wave PAW calculations in VASP 6.6.1 (our patched build) of ordered supercells with the undoped lattice, on r²SCAN's structures (with rVV10 in a layered host), with no spin–orbit coupling. Our own script unfolds their bands onto the host's. The array folds host states near the conduction edge onto each other, and the dopant's self-consistent potential mixes them. The scattering potential is the root-mean-square matrix element between those that first become nearly level, about 1.44 eV from the edge and 0.55 Å⁻¹ apart, times the cell's volume. Where a second band is nearly level at the same wavevector, the mean includes the element with it too, which may be zero by symmetry. In the Born approximation the rate of scattering between them goes as its square. It isn't a mobility, and says nothing of scattering between other states. It's left out where the dopant mixes them strongly with further levels. It hasn't been checked against measurements."], "members": [{"member": "O", "note": "In r²SCAN a band edge isn't well defined.", "HSE06": 41.0, "TASK": 37.0, "LAK": 41.0}, {"member": "S", "note": "In r²SCAN a band edge isn't well defined.", "HSE06": 35.0, "TASK": 38.0, "LAK": 33.0}, {"member": "Se", "note": "In r²SCAN a band edge isn't well defined.", "HSE06": 40.0, "TASK": 43.0, "LAK": 35.0}, {"member": "Te", "note": "In r²SCAN a band edge isn't well defined.", "HSE06": 61.0, "TASK": 63.0, "LAK": 52.0}], "agreement": {"margin": 10.0, "all methods": {"on_each_member's_sign": {"agree": 4, "disagree": 0}, "on_each_pair's_order": {"agree": 3, "disagree": 0, "too_close_to_tell": 3}}, "TASK against HSE06": {"on_each_member's_sign": {"agree": 4, "disagree": 0}, "on_each_pair's_order": {"agree": 3, "disagree": 0, "too_close_to_tell": 3}, "mean_difference": 1.0, "mean_absolute_difference_as_percent_of_the_mean_size": 6.8, "mean_absolute_difference_in_changes_between_members_as_percent_of_their_mean_size": 27.8}, "LAK against HSE06": {"on_each_member's_sign": {"agree": 4, "disagree": 0}, "on_each_pair's_order": {"agree": 3, "disagree": 0, "too_close_to_tell": 3}, "mean_difference": -4.0, "mean_absolute_difference_as_percent_of_the_mean_size": 9.0, "mean_absolute_difference_in_changes_between_members_as_percent_of_their_mean_size": 38.0}}}]}